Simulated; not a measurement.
{"formula": "Li3BS3", "space_group": "Pnma", "property": "elastic stiffness", "method": {"name": "r²SCAN, from the stresses under strains of about 1% with the atoms relaxed, at 0 K", "program": "our DFT code", "known_error": "In our tests of r²SCAN on semiconductors and insulators without moments, the bulk modulus was typically 6% from the measured one (167 crystals), and the shear modulus 4%, mostly too high (57)."}, "notes": ["The constants are the independent ones, in Voigt's notation, with x along a and y in the plane of a and b.", "The first three moduli are a polycrystal's, as Hill's means of Reuss's and Voigt's bounds, and they give the sound speeds and the Debye temperature. The hydrostatic bulk modulus is a single crystal's, in the limit of zero pressure. The minimum conductivity is Cahill's estimate of what vibrations alone would carry in the same solid fully disordered, at high temperature, and isn't the crystal's.", "An elastically stable crystal can still have unstable vibrations.", "The remaining notes are on the crystal's structure and ground state.", "The gap in r²SCAN is typically 20 to 30% too narrow, by our tests."], "caution": "The crystal's structure or ground state is in some doubt; see the notes after the results.", "structure": {"cell": {"a": 8.117, "b": 10.099, "c": 6.164}, "sites": [["Li", "4c", 0.0045, 0.25, 0.0479], ["Li", "8d", 0.17, 0.5095, 0.6039], ["B", "4c", 0.3809, 0.25, 0.8824], ["S", "4c", 0.2976, 0.25, 0.1584], ["S", "8d", 0.078, 0.5939, 0.2417]], "relaxed_in": "r²SCAN", "starting_structure": "a measured one from the Crystallography Open Database"}, "values": {"bulk_modulus_GPa": 28.0, "shear_modulus_GPa": 13.3, "young_modulus_GPa": 34.4, "poisson_ratio": 0.3, "elastically_stable": true, "elastic_constants_GPa": {"C11": 46.1, "C12": 17.2, "C13": 19.2, "C22": 54.5, "C23": 15.7, "C33": 47.8, "C44": 16.8, "C55": 11.9, "C66": 8.2}, "density_g_per_cm3": 1.68, "hydrostatic_bulk_modulus_GPa": 28.0, "bulk_modulus_bounds_GPa": [28.0, 28.0], "shear_modulus_bounds_GPa": [12.8, 13.8], "universal_anisotropy_index": 0.41, "bulk_over_shear_modulus": 2.11, "young_moduli_along_x_y_z_GPa": [36.0, 46.3, 38.3], "linear_compressibilities_along_x_y_z_per_TPa": [12.5, 10.8, 12.3], "longitudinal_sound_speed_km_per_s": 5.22, "transverse_sound_speed_km_per_s": 2.81, "mean_sound_speed_km_per_s": 3.14, "debye_temperature_K": 356, "minimum_lattice_thermal_conductivity_W_per_m_K": 0.88}, "ground_state": {"method": "r²SCAN", "program": "our DFT code", "energy_above_hull_meV_per_atom": 0, "magnetic_order": "none"}, "notes_on_the_results": {"notes": ["The remaining notes are on the crystal's structure and ground state.", "Only estimates put some other structures of this formula higher, so one may still be lower. They rest partly on a stored DFT result in ABINIT's r²SCAN, shifted by a fit to the scale of our DFT code's r²SCAN, and partly on a structure that a learned potential relaxed, and DFT didn't."]}, "run_times": {"this_property": ["Our DFT code, r²SCAN relaxation in a fixed cell for the elastic constants, 7 runs (28 atoms, 54 k-points): from 8 s (2 steps) to 23 s (5 steps) on 16 vCPUs (AMD EPYC), summing to 2.0 min."]}}